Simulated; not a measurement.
{"formula": "La3S5", "space_group": "P6_3/mcm", "property": "plasma frequency and Fermi velocity", "method": {"name": "r²SCAN", "program": "The DFT code and BoltzTraP2 26.3.1", "known_error": "In our tests on 28 metals, its plasma frequencies missed the measured ones by 13% in the median and were mostly too high, most of all in the magnets Fe and FeSn, at 1.7 and 2.6 times the measured."}, "notes": ["BoltzTraP2 interpolated the bands from 144 irreducible k-points. The sums over the Fermi surface are at 300 K, without spin–orbit coupling. The plasma frequency is Drude's, unscreened. All electrons are taken to have one mean free path λ, which isn't calculated. Correlations that make electrons heavier are left out."], "caution": "Some of these results are doubtful; see the notes after them.", "structure": {"cell": {"a": 8.747, "c": 5.788}, "sites": [["La", "6g", 0.362, 0, 0.25], ["S", "4d", "1/3", "2/3", 0], ["S", "6g", 0.7188, 0, 0.25]], "relaxed_in": "r²SCAN", "starting_structure": "a calculated one from the Alexandria database"}, "values": {"plasma_frequency_eV": 2.93, "rms_fermi_velocity_1e5_m_per_s": 11.3, "resistivity_times_mean_free_path_1e-16_ohm_m2": 64.1, "lowest_plasma_frequency_eV": 0.16, "highest_plasma_frequency_eV": 5.08, "resistivity_times_mean_free_path_along_best_axis_1e-16_ohm_m2": 21.4, "resistivity_times_mean_free_path_along_worst_axis_1e-16_ohm_m2": null}, "ground_state": {"method": "r²SCAN", "program": "dft", "energy_above_hull_meV_per_atom": 69, "magnetic_order": "none"}, "notes_on_the_results": {"notes": ["The plasma frequency is 0.16 eV in the ab plane and 5.08 along c, with a root mean square of 2.93. On their own k-mesh, these sums have 0.062 states per eV and atom at the Fermi level.", "The resistivity times λ is 20000 × 10⁻¹⁶ Ω m² in the ab plane and 21.4 along c, with a harmonic mean of 64.1. A product of over 999 isn't given as a value, since it is only rough, and the k-mesh's noise can make it far too low.", "A plasma frequency under 0.2 eV may be mostly the k-mesh's noise.", "Its free electrons move almost only along one direction. Such a metal often opens a gap by a Peierls distortion, which needs a larger cell or less symmetry than the relaxation allows."]}, "run_times": {"this_property": ["r²SCAN single point with band energies, 5 runs (16 atoms, 175 k-points): from 8 s (bands at 30 k-points) to 32 s (bands at 320 k-points) on 16 vCPUs (AMD EPYC), summing to 95 s.", "BoltzTraP2, band interpolation and Boltzmann transport, 3 runs (16 atoms, 2 bands): from 2 s (30 irreducible k-points) to 2 s (144 irreducible k-points) on 4 vCPUs (AMD EPYC), summing to 6 s.", "Together these used 26 vCPU-minutes."]}}